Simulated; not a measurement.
{"formula": "Ga3PSe3", "space_group": "Pmn2_1", "property": "phonon spectrum", "method": {"name": "harmonic phonons by finite displacements in r²SCAN", "program": "The DFT code for the forces and phonopy 4.13 for the dynamical matrices, with our own scripts for the force constants, their interpolation and the sums", "known_error": "In our tests of r²SCAN on insulators without moments, the highest optical frequency at Γ, without any longitudinal shift, was typically 1.3% from the measured one (91 crystals) and the entropy at 298 K 1.2% (62), with nine in ten within about 6 and 4%, but one soft polar mode was 30% too low. Those tests had phonopy's usual interpolation, and not this one, which hasn't been tested against measurement. It's least sure for the softest sound waves, which it can make too stiff or too soft, and so for the displacements, above all in layers, chains or molecules."}, "notes": ["The force constants are from frozen waves at 8 distinct wavevectors, on a superlattice that is at least 7 Å across.", "The LO–TO splitting is from Born charges and ε∞ found by perturbation theory with r²SCAN.", "The optical frequencies at Γ are without the shift of the longitudinal modes.", "On a superlattice under 10 Å across the displacements may be off by 5% or more, since it has few of the long waves on which they rest.", "The sums over the modes are given whether or not the crystal survives to each temperature, and leave out anharmonicity and thermal expansion.", "An instability between the calculated wavevectors could be missed, as could a weak one to a uniform strain.", "The Debye temperature is that of a Debye spectrum with the same mean frequency, and can lie far from the usual one, which rests on the sound waves.", "Wavevectors q are in the reciprocal axes of the conventional cell.", "The remaining notes are on the crystal's structure and ground state.", "The gap in r²SCAN is typically 20 to 30% too narrow, by our tests."], "values": {"has_imaginary_modes": false, "highest_frequency_cm-1": 390, "optical_frequencies_at_gamma_cm-1": [29, 42, 43, 51, 58, 68, 78, 79, 86, 89, 100, 104, 106, 117, 127, 130, 143, 169, 201, 202, 202, 206, 206, 207, 229, 233, 235, 241, 248, 278, 279, 289, 298, 347, 354, 354, 356, 376, 384], "highest_longitudinal_frequency_at_gamma_cm-1": 390, "frequencies_at_zone_boundary_cm-1": {"q = (0, 1/2, 0)": [17, 19, 26, 29, 41, 48, 48, 49, 59, 73, 78, 89, 98, 103, 104, 104, 114, 126, 133, 143, 170, 198, 202, 202, 206, 207, 208, 231, 235, 237, 239, 248, 280, 284, 298, 303, 347, 354, 356, 356, 376, 390], "q = (0, 0, 1/2)": [44, 44, 54, 54, 60, 60, 62, 62, 64, 64, 78, 78, 87, 87, 95, 95, 113, 113, 163, 163, 177, 177, 202, 202, 207, 207, 213, 213, 244, 244, 251, 251, 280, 280, 290, 290, 355, 355, 361, 361, 373, 373], "q = (0, 1/2, 1/2)": [44, 44, 54, 54, 60, 60, 62, 62, 65, 65, 82, 82, 87, 87, 93, 93, 112, 112, 161, 161, 181, 181, 202, 202, 207, 207, 212, 212, 243, 243, 252, 252, 280, 280, 290, 290, 355, 355, 361, 361, 373, 373], "q = (1/2, 0, 1/2)": [59, 59, 68, 68, 84, 84, 88, 88, 95, 95, 105, 105, 114, 114, 124, 124, 128, 128, 190, 190, 199, 199, 214, 214, 218, 218, 218, 218, 232, 232, 234, 234, 267, 267, 273, 273, 344, 344, 357, 357, 378, 378], "q = (1/2, 1/2, 1/2)": [64, 64, 70, 70, 78, 78, 87, 87, 96, 96, 103, 103, 115, 115, 124, 124, 128, 128, 190, 190, 199, 199, 214, 214, 218, 218, 218, 218, 230, 230, 235, 235, 267, 267, 273, 273, 344, 344, 357, 357, 378, 378], "q = (1/2, 0, 0)": [68, 68, 82, 82, 87, 87, 90, 90, 97, 97, 102, 102, 107, 107, 115, 115, 122, 122, 180, 180, 185, 185, 215, 215, 217, 217, 221, 221, 241, 241, 250, 250, 266, 266, 274, 274, 347, 347, 358, 358, 375, 375], "q = (1/2, 1/2, 0)": [70, 70, 82, 82, 88, 88, 91, 91, 97, 97, 100, 100, 103, 103, 117, 117, 122, 122, 179, 179, 186, 186, 216, 216, 217, 217, 221, 221, 241, 241, 250, 250, 266, 266, 274, 274, 347, 347, 358, 358, 375, 375]}, "dispersion_cm-1": {"(ζ, 0, 0)": {"ζ = 0": [0, 0, 0, 29, 42, 43, 54, 58, 68, 78, 79, 86, 89, 100, 104, 106, 117, 127, 130, 143, 169, 201, 202, 205, 206, 207, 229, 233, 233, 235, 241, 247, 278, 279, 289, 298, 347, 354, 354, 369, 376, 384], "ζ = 1/4*": [41, 49, 61, 66, 71, 74, 80, 81, 84, 87, 91, 98, 100, 109, 113, 122, 122, 137, 138, 152, 176, 196, 207, 212, 213, 221, 224, 226, 237, 238, 240, 242, 271, 273, 280, 282, 346, 347, 361, 368, 375, 376], "ζ = 1/2": [68, 68, 82, 82, 87, 87, 90, 90, 97, 97, 102, 102, 107, 107, 115, 115, 122, 122, 180, 180, 185, 185, 215, 215, 217, 217, 221, 221, 241, 241, 250, 250, 266, 266, 274, 274, 347, 347, 358, 358, 375, 375]}, "(0, ζ, 0)": {"ζ = 0": [0, 0, 0, 29, 42, 43, 51, 58, 68, 78, 79, 86, 89, 100, 104, 106, 117, 127, 131, 143, 170, 201, 202, 202, 206, 207, 207, 233, 233, 236, 241, 249, 278, 287, 298, 303, 347, 354, 356, 356, 376, 390], "ζ = 1/4*": [9, 14, 23, 26, 38, 45, 50, 58, 63, 72, 79, 89, 95, 99, 104, 106, 116, 126, 132, 143, 170, 200, 202, 202, 207, 207, 207, 232, 234, 237, 240, 248, 279, 286, 298, 303, 347, 354, 356, 356, 376, 390], "ζ = 1/2": [17, 19, 26, 29, 41, 48, 48, 49, 59, 73, 78, 89, 98, 103, 104, 104, 114, 126, 133, 143, 170, 198, 202, 202, 206, 207, 208, 231, 235, 237, 239, 248, 280, 284, 298, 303, 347, 354, 356, 356, 376, 390]}, "(0, 0, ζ)": {"ζ = 0": [0, 0, 0, 29, 42, 43, 51, 58, 68, 78, 79, 86, 89, 100, 104, 106, 120, 128, 130, 143, 169, 201, 202, 202, 207, 207, 207, 229, 235, 237, 246, 247, 279, 286, 289, 298, 354, 354, 356, 356, 382, 384], "ζ = 1/4*": [34, 35, 44, 45, 46, 49, 55, 57, 60, 76, 81, 83, 85, 91, 101, 105, 116, 121, 134, 158, 181, 195, 202, 202, 206, 207, 212, 215, 241, 242, 247, 248, 278, 286, 289, 291, 354, 356, 357, 359, 376, 380], "ζ = 1/2": [44, 44, 54, 54, 60, 60, 62, 62, 64, 64, 78, 78, 87, 87, 95, 95, 113, 113, 163, 163, 177, 177, 202, 202, 207, 207, 213, 213, 244, 244, 251, 251, 280, 280, 290, 290, 355, 355, 361, 361, 373, 373]}}, "density_of_states": {"bin_width_cm-1": 20, "percent_of_modes": [0, 1, 6, 11, 11, 9, 5, 2, 3, 4, 12, 7, 5, 7, 3, 0, 0, 7, 7, 0]}, "mean_frequency_cm-1": 185, "mean_frequency_by_element_cm-1": {"Ga": 176, "P": 319, "Se": 149}, "debye_temperature_of_the_mean_frequency_K": 355, "widest_gap_cm-1": 41, "branch_groups": [{"branches": 32, "range_cm-1": [0, 252], "kinetic_energy_percent": {"Se": 51, "Ga": 46}}, {"branches": 4, "range_cm-1": [266, 303], "kinetic_energy_percent": {"Ga": 58, "Se": 41}}, {"branches": 6, "range_cm-1": [344, 390], "kinetic_energy_percent": {"P": 82, "Ga": 18}}], "zero_point_energy_meV_per_atom": 34.4, "vibrational_free_energy_meV_per_atom": {"50 K": 34, "100 K": 30, "200 K": 10, "298 K": -19, "600 K": -152, "1000 K": -387}, "vibrational_entropy_J_per_K_mol_atoms": {"50 K": 4.2, "100 K": 11.8, "200 K": 24.4, "298 K": 33.2, "600 K": 49.9, "1000 K": 62.4}, "isochoric_heat_capacity_J_per_K_mol_atoms": {"50 K": 7.4, "100 K": 14.7, "200 K": 21.0, "298 K": 23.0, "600 K": 24.4, "1000 K": 24.8}, "isochoric_specific_heat_at_298_K_J_per_g_K": 0.337, "mean_on_site_force_constant_N_per_m": {"Ga": 160, "P": 202, "Se": 130}, "rms_displacement_along_one_axis_at_298_K_Å": {"Ga": 0.1, "P": 0.088, "Se": 0.105}, "rms_displacement_along_one_axis_at_0_K_Å": {"Ga": 0.044, "P": 0.047, "Se": 0.044}, "rms_displacement_by_axis_at_298_K_Å": {"Ga": {"a": 0.1, "b": 0.098, "c": 0.102}, "P": {"a": 0.086, "b": 0.09, "c": 0.088}, "Se": {"a": 0.115, "b": 0.099, "c": 0.101}}}, "structure": {"cell": {"a": 3.86, "b": 15.504, "c": 5.553}, "sites": [["Ga", "2a", 0, 0.0587, 0], ["Ga", "2a", 0, 0.5683, 0.0077], ["Ga", "2a", 0, 0.8108, 0.0114], ["P", "2a", 0, 0.9368, 0.2537], ["Se", "2a", 0, 0.1916, 0.2349], ["Se", "2a", 0, 0.4329, 0.2329], ["Se", "2a", 0, 0.6889, 0.2604]], "relaxed_in": "r²SCAN", "starting_structure": "a calculated one, made by putting other elements into a structure from the Materials Project or the Crystallography Open Database and relaxing it with the learned potential PET-OMat"}, "ground_state": {"method": "r²SCAN", "program": "dft", "energy_above_hull_meV_per_atom": 6, "magnetic_order": "none"}, "notes_on_the_results": {"notes": ["For the interpolation, each force constant, apart from the dipoles' part, which is summed by Ewald's method, is shared among its pair's periodic images, with weights that fall as the seventh power of their distance, and the shares are then adjusted to meet Born and Huang's conditions of rotational invariance and zero stress. That leaves the modes at the superlattice's own wavevectors as they were calculated.", "The zone's boundary is listed only where a wave doubles the cell. The softest mode there has 51% of its kinetic energy on Ga, 37% on Se and 12% on P, and moves the atoms mostly along a.", "The dispersion's lines are in the reciprocal axes of the conventional cell, and run from Γ up to the wave that doubles the primitive cell. A point with * is interpolated, which is least sure for the lowest branches, and can make a real mode imaginary, or an imaginary one real. At ζ = 0 the longitudinal modes have their shift for that direction. On a superlattice under 10 Å across, a low mode with * can be off by half or more, as one was in our test of HfVGe."]}, "run_times": {"this_property": ["r²SCAN single point (14 atoms, 96 k-points): 56 s on 4 vCPUs (AMD EPYC).", "r²SCAN single point, 114 runs: from 12 s (14 atoms, 96 k-points) to 54 s (28 atoms, 48 k-points) on 16 vCPUs (AMD EPYC), summing to 57 min.", "r²SCAN DFPT permittivity and Born charges with their ground state (14 atoms, 70 k-points, 240-point k-mesh for the density and further k-points of its own for the field's response): 2.3 min on 16 vCPUs (AMD EPYC).", "phonopy, phonon spectrum and thermal properties from given force constants (14 atoms): 3 s on 4 vCPUs (AMD EPYC).", "phonopy, phonon spectrum and thermal properties from given force constants (14 atoms): 15 s on 1 vCPU (Intel Xeon).", "phonopy, phonon density of states from given force constants (14 atoms): 3 s on 1 vCPU (Intel Xeon).", "phonopy, phonon dispersion from given force constants (14 atoms): 1 s on 1 vCPU (Intel Xeon).", "Together these used 16 vCPU-hours."]}}